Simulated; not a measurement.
{"formula": "La2ZnTiO6", "space_group": "P2_1/c", "property": "point defect", "of": {"defect": "N on O's site", "site": ["O", "4e", 0.2628, 0.7023, 0.0421]}, "method": {"name": "r²SCAN supercell at one k-point, searched from several starting structures in PBEsol, corrected for its size, and set against HSE06's band edges", "program": "VASP 6.6.1, with our DFT code for the band edges and the permittivity, and pydefect 0.10.1 for the correction", "known_error": "Twenty-four acceptors' levels were 0.26 eV from measured ones on average, and mostly too deep; formation energies were 0.5 eV off for Schottky and Frenkel pairs, nearly all in halides, and a like calculation of neutral oxygen vacancies was 0.8 eV off."}, "notes": ["The remaining notes are on the crystal's structure and ground state.", "In a wide-gap oxide of Ti, V, Nb, Ta, Mo or W, the gap in r²SCAN is typically 0 to 15% below the measured edge of absorption, by our tests."], "caution": "Some of these results are doubtful; see the notes after them.", "structure": {"cell": {"a": 5.568, "b": 5.629, "c": 9.651, "beta": 125.17}, "sites": [["La", "4e", 0.2572, 0.0387, 0.7492], ["Zn", "2a", 0, 0, 0], ["Ti", "2d", 0.5, 0, 0.5], ["O", "4e", 0.1773, 0.0205, 0.2588], ["O", "4e", 0.2628, 0.7023, 0.0421], ["O", "4e", 0.3433, 0.2192, 0.0446]], "relaxed_in": "r²SCAN", "starting_structure": "a measured one from the Crystallography Open Database"}, "values": {"stable_charges": null, "transition_levels": null, "formation_energy_with_fermi_level_at_valence_band_top_eV": null, "formation_energy_with_fermi_level_in_mid_gap_eV": null}, "ground_state": {"method": "r²SCAN", "program": "our DFT code", "energy_above_hull_meV_per_atom": 0, "magnetic_order": "none"}, "notes_on_the_results": {"notes": ["Charges from +3 to −1 were calculated, in a supercell of 80 atoms whose images lie 11.1 Å apart. There, at one mean-value k-point, away from Γ, VASP relaxed 21 defect structures with PBEsol, and then, with r²SCAN, the best at each charge that the defect held. A relaxation stops, often at its first step in the second functional, once it is predicted to gain under 4 meV more in the first or 8 meV in the second, and that gain is counted. One that runs out of steps may have up to 50 meV left. The size correction (after Kumagai and Oba) uses a static permittivity of 37 to 40 by axis. Of three sites it is on the one that is lowest at a charge of −1, by 0.01 and 0.04 eV in PBEsol. Its other charges were started only there, and on another site its levels may differ.", "The band edges are HSE06's, by our DFT code, 4.7 eV apart. Aligned by the mean electrostatic potential, HSE06's valence-band top lies 0.79 eV below r²SCAN's, and its conduction-band bottom 0.55 eV above r²SCAN's, whose gap is 3.35 eV with the supercell's settings. Unless it is said below, a deep level stays put while those edges move, so its depth changes by that edge's shift.", "The defect's levels aren't settled, since at a charge of 0 a run didn't finish or didn't settle.", "The study goes on without counting those runs of the defect, so none of the numbers below is settled. As the Fermi level rises through the gap, the defect's charge goes from +3 to 0, then −1. (+3/0) lies 1.23 eV above the valence-band top and 3.46 eV below the conduction-band bottom. It takes more than one electron at once (negative U), and there the charge +2 lies 0.03 eV higher and +1 lies 0.21 eV higher. (0/−1) lies 1.46 eV above the valence-band top and 3.23 eV below the conduction-band bottom. A missing state could only deepen the acceptor level.", "At a charge of −1, it has 1 Ti at 1.85 Å, 1 Zn at 2.01 Å and 3 La at 2.47 to 2.72 Å, where O had 1 Ti at 1.96 Å, 1 Zn at 2.10 Å and 3 La at 2.43 to 2.79 Å. At a charge of 0, with one unpaired electron and 64% of the atoms' spin on one N, it has 1 Ti at 2.03 Å, 1 Zn at 2.04 Å and 3 La at 2.50 to 2.77 Å, where O had 1 Ti at 1.96 Å, 1 Zn at 2.10 Å and 3 La at 2.43 to 2.79 Å. At a charge of +3, it has 2 O at 1.45 to 1.47 Å, 1 Ti at 1.95 Å and 1 La at 2.42 Å, where O had 1 Ti at 1.96 Å, 1 Zn at 2.10 Å and 3 La at 2.43 to 2.79 Å (of which 2 La are now 2.74 to 3.98 Å away and 1 Zn is now 3.07 Å away), and lies 1.1 Å off the site, and one O atom has moved 0.9 Å towards the defect's site.", "Formation energy, not settled: 2.02 eV with the Fermi level in mid-gap (−0.78 eV at the valence-band top and −0.32 eV at the conduction-band bottom), under the conditions of growth that favour the defect most, with chemical potentials, counted from the elements at 0 K, of −1.03 eV for N and −3.29 eV for O, in equilibrium with N₂ gas at 1000 K and 1 bar, elemental Zn and solid La₂TiO₅ from the Materials Project. Where the energy is below zero, the defect would form until it had moved the Fermi level.", "At a charge of 0 the defect can capture an electron from the conduction-band bottom, which frees 3.23 eV. Its luminescence isn't settled, since its levels aren't, so these numbers are only for information. The atoms then move, by 2.2 amu^½ Å in mass-weighted distance, and give 1.00 eV to phonons, so the emission peaks at 2.23 eV. Of that relaxation, 0.33 eV is the correction for the cell's size, mostly for the ions' polarisation beyond it. The motion and its forces are only those within the cell. By the forces that set off that motion, the phonons' mean energy is 57 meV, and so the Huang–Rhys factor is 18. That makes the band 0.56 eV wide at half its height in the cold, and 0.63 eV at 300 K. The two states' parabolas cross 1.2 eV up, which is the classical barrier to capture without light. Any error in HSE06's gap passes into these energies.", "At a charge of 0 at least one starting structure didn't settle, or rearranged the whole cell, and is left out.", "No charge more positive than +3 was calculated, though it may reach one, so a level may be missing, and the formation energy too high. Only the nearest neighbours are listed, so longer bonds may be left out."]}, "run_times": {"this_property": ["Our DFT code, r²SCAN single point (20 atoms, 36 k-points): 17 s on 4 vCPUs (AMD EPYC).", "Our DFT code, HSE06 single point with band energies (20 atoms, 24 k-points, bands at 5 k-points): 2.1 min on 16 vCPUs (AMD EPYC).", "Our DFT code, r²SCAN single point with band energies (20 atoms, 72 k-points, bands at 4 k-points): 25 s on 4 vCPUs (AMD EPYC).", "Our DFT code, r²SCAN DFPT Γ-point phonons, permittivity and Born charges with their ground state (20 atoms, 36 k-points, further k-points of its own for the field's response): 48 s on 16 vCPUs (AMD EPYC).", "pydefect, finite-size charge corrections, 25 runs: 2 to 3 s each on 4 vCPUs, summing to 52 s.", "Its runs, timed or not, include those on the perfect crystal, and any on an element, but not those behind its hull of competing phases."]}}